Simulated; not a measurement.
{"formula": "Sr3Al3TaSi2O14", "space_group": "P321", "property": "vacancy", "of": {"defect": "Al vacancy", "charge": 0}, "method": {"name": "r²SCAN supercell, relaxed in a fixed cell", "program": "dft", "known_error": "In 25 pure metals the vacancy's energy was 0.3 eV from the measured one on average and up to 1.1 eV off, and five vacancies other than O's in compounds with a gap were 0.2 to 1.1 eV too low; no alloy or metallic compound was checked, and of magnetic compounds only two oxides, whose O vacancies were 0.3 and 0.9 eV too high."}, "notes": ["It is in a supercell of 138 atoms that repeats every 10.0 Å.", "In the compound the chemical potential of Al is at most its element's, and wherever it is lower, the vacancy costs less by as much.", "Only the neutral defect was calculated, though in a crystal with a gap a charged one may cost less.", "The values leave out spin–orbit coupling.", "The remaining notes are on the crystal's structure and ground state.", "In a wide-gap oxide of Ti, V, Nb, Ta, Mo or W, the gap in r²SCAN is typically 0 to 15% below the measured edge of absorption, by our tests."], "caution": "Some of these results are doubtful; see the notes after them.", "structure": {"cell": {"a": 8.234, "c": 5.006}, "sites": [["Sr", "3e", 0.4263, 0, 0], ["Al", "3f", 0.742, 0, 0.5], ["Ta", "1a", 0, 0, 0], ["Si", "2d", "1/3", "2/3", 0.4711], ["O", "2d", "1/3", "2/3", 0.79], ["O", "6g", 0.1032, 0.2231, 0.7638], ["O", "6g", 0.1651, 0.694, 0.3415]], "relaxed_in": "r²SCAN", "starting_structure": "a calculated one from the Materials Cloud three-dimensional crystals database, as copied in the data set Massive Atomic Diversity"}, "values": {"formation_energy_with_its_atom_put_in_its_element_eV": 12.83, "the_same_with_no_atom_moved_eV": 14.2, "element_as": "fcc Al (space group Fm-3m)", "change_of_net_moment_muB": 1.0}, "ground_state": {"method": "r²SCAN", "program": "dft", "energy_above_hull_meV_per_atom": 0, "magnetic_order": "none"}, "notes_on_the_results": {"notes": ["Relaxing moves the nearest atoms: 4 O by between 0.65 Å inwards and 0.23 Å outwards. That counts only the distance from the site, and the whole move is up to 2.21 Å. The distances that shorten by 0.4 Å or more, to under 3.6 Å, are 1 O–Ta from 4.14 to 2.17 Å, 1 O–O from 3.15 to 1.32 Å, 1 O–Sr from 3.68 to 3.23 Å, 1 Al–O from 3.85 to 3.03 Å, 1 O–O from 2.83 to 2.41 Å, 1 O–O from 3.02 to 2.53 Å and 3 more, which may include new bonds.", "The crystal's gap in r²SCAN is 5.29 eV, and the vacancy leaves 7.0 electrons in it, about 0.5 eV above the valence band (from 0.3 to 0.7 eV in this cell), and 1.0 empty states in it, about 2.2 eV above the valence band, and 2.0 empty states in it, about 4.9 eV above the valence band. Further empty levels lie down to about 0.3 eV under the conduction band, and further filled levels lie up to about 0.2 eV above the valence band.", "Many real oxides, nitrides and halides trap a hole on one or two anions beside a cation's vacancy, and a functional without exact exchange tends to spread it. So such a vacancy's empty levels may lie much deeper in the gap, and nothing here shows that it is a shallow acceptor.", "A learned potential (PET-OMat) gave DFT its first guess. It also pushed the atoms around this vacancy to look for other minima, and the lowest that it reached in that way led DFT to a higher form. Six further starting structures for DFT had a new bond between two of the vacancy's anions, or one anion moved into the empty site. One of the second kind gave the lowest form. Also relaxed: the same site from a starting structure with bonded anions, 0.09 eV higher (its largest move is O's 1.18 Å, its shortest new contact is O–O at 1.34 Å and its highest filled level lies about 0.7 eV above the valence band); the same site from a starting structure with bonded anions, 0.23 eV higher (its largest move is O's 1.02 Å, its shortest new contact is O–O at 1.32 Å and its highest filled level lies about 0.9 eV above the valence band); the same site from a pushed guess, 0.71 eV higher (its largest move is O's 0.74 Å and its shortest new contact is Al–O at 2.04 Å); the same site from a starting structure with bonded anions, 0.98 eV higher; the same site from its first guess, 1.10 eV higher."]}, "run_times": {"this_property": ["The learned potential PET-OMat, relaxations of a supercell with a vacancy (137 atoms, 1 defect position): 4.1 min on 16 vCPUs (AMD EPYC).", "r²SCAN relaxation in a fixed cell, 19 runs (2×2×2 k-mesh): from 64 s (138 atoms, 6 steps) to 4.2 min (137 atoms, spin-polarised, 10 steps) on 16 vCPUs (AMD EPYC), summing to 54 min.", "r²SCAN single point, 27 runs (137 atoms, spin-polarised): from 60 s to 2.7 min (both of those: 2×2×2 k-mesh) on 16 vCPUs (AMD EPYC), summing to 43 min.", "r²SCAN single point, 2 runs (23 atoms): 13 s (48 k-points) and 18 s (72 k-points) on 4 vCPUs (AMD EPYC).", "Together these used 27 vCPU-hours.", "Its runs, timed or not, include those on the perfect crystal, but not any shared ones behind its element's energy."]}}